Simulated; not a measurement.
{"formula": "CrI2·2H2O", "space_group": "C2/m", "property": "Bader charges", "method": {"name": "r²SCAN+U+rVV10 (U = 1 eV on Cr), with Bader's analysis of the density", "program": "our DFT code", "known_error": "In our tests on over 100 crystals, our DFT code's and VASP's mean charges of an element differed by 0.01 e in the median, and by about 0.3 e at most, in perchlorates, where our DFT code's match a calculation with all the electrons."}, "notes": ["A Bader charge is not an oxidation state: in a salt it's usually smaller, and in an alloy it also counts how the atoms share the space.", "Our own script averages the atoms' charges, and gives any maximum of the density on a bond between two like atoms of a non-metal or metalloid to those atoms.", "The values leave out spin–orbit coupling.", "The remaining notes are on the crystal's structure and ground state.", "In our tests on oxides, the gap in r²SCAN with a U missed measured ones by 0.5 eV on average, and was about as often too wide as too narrow.", "r²SCAN+U+rVV10 can choose the wrong magnetic order, or give one to a crystal that really has none."], "caution": "The crystal's structure or ground state is in some doubt; see the notes after the results.", "values": {"mean_charges_e": {"Cr": 1.35, "O": -1.27, "H": 0.61, "I": -0.64}, "mean_basin_volumes_Å3": {"Cr": 12.4, "O": 18.2, "H": 2.4, "I": 47.0}}, "structure": {"cell": {"a": 8.204, "b": 8.887, "c": 4.204, "beta": 96.64}, "sites": [["Cr", "2a", 0, 0, 0], ["O", "4g", 0, 0.2274, 0], ["H", "8j", 0.0752, 0.292, 0.1357], ["I", "4i", 0.2531, 0, 0.5841]], "relaxed_in": "r²SCAN+U+rVV10 (U = 1 eV on Cr)", "starting_structure": "a calculated one from the Alexandria database"}, "ground_state": {"method": "r²SCAN+U+rVV10", "program": "our DFT code", "energy_above_hull_meV_per_atom": 12, "magnetic_order": "ferromagnetic"}, "notes_on_the_results": {"notes": ["The remaining notes are on the crystal's structure and ground state.", "The crystal's relaxation moved far from the starting structure."]}, "run_times": {"this_property": ["Our DFT code, r²SCAN+U+rVV10 single point with Bader charges (9 atoms, 320 k-points, spin-polarised): 31 s on 16 vCPUs (Intel Xeon)."]}}